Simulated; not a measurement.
{"formula": "Zr4C2P", "space_group": "Cmcm", "property": "orbital make-up of the electronic states", "method": {"name": "r²SCAN, with Löwdin's projections of the states", "program": "our DFT code", "known_error": "In our tests on 61 crystals, our DFT code and VASP agreed within 0.05 eV on a centre and 1 point on a share nine times in ten, but another choice of orbitals often changes a share by 10 to 60% of itself, and typically moves a centre by 0.1 eV, or by 0.3 for an early metal's d and 0.7 for a metal's p."}, "notes": ["Our DFT code projects the states on free atoms' orbitals, made orthogonal by Löwdin's method, and our own script averages over energy, so counts and shares are approximate.", "A shell's centre is the mean energy of the middle 80% of its filled states, over all its element's atoms, and its marks are the means around their 10% and 90% points. Its count includes its share of the bonds, so a formally empty shell has one too.", "Energies are from the Fermi level, and states are counted down to −17 eV. A shell may have gaps between its marks, so its centre is a mean and needn't be a level. Weight in a distant band can pull a mark far out, and the centre too.", "Densities of states are of both spins, and are converged to about 5%, except beside narrow peaks and in dips. Those at the Fermi level are averaged over about 0.1 eV, so beside a steep edge they take in its tail.", "The rest of the states lies in shells that aren't named, such as most elements' outer s, or in no orbital, as between the atoms. Most metals' empty p shells aren't projected on, so their neighbours' counts and shares take in part of that weight."], "values": {"filled_shells": {"Zr 4d": {"electrons_per_atom": 3.0, "centre_eV": null, "lower_mark_eV": null, "upper_mark_eV": -0.5}, "C 2p": {"electrons_per_atom": 3.3, "centre_eV": -3.11, "lower_mark_eV": -4.5, "upper_mark_eV": -2.1}, "P 3p": {"electrons_per_atom": 3.8, "centre_eV": -4.05, "lower_mark_eV": -5.3, "upper_mark_eV": -2.5}}, "states_at_the_fermi_level_per_eV_per_atom": 0.3, "mean_states_per_eV_per_atom_in_ranges_from_the_fermi_level": {"−1.5 to 0 eV": 0.46, "−0.3 to 0 eV": 0.34, "0 to 0.3 eV": 0.28, "0 to 1.5 eV": 0.43}, "shares_at_the_fermi_level_percent": {"Zr 4d": 85, "C 2p": 6, "P 3p": 2, "the rest": 7}, "states_at_the_fermi_level_per_eV_per_atom_of_its_element": {"Zr 4d": 0.45, "C 2p": 0.068, "P 3p": 0.034}}, "structure": {"cell": {"a": 3.444, "b": 11.117, "c": 11.573}, "sites": [["Zr", "4a", 0, 0, 0], ["Zr", "4c", 0, 0.4337, 0.25], ["Zr", "8f", 0, 0.2667, 0.61], ["C", "8f", 0, 0.3635, 0.0631], ["P", "4c", 0, 0.1068, 0.25]], "relaxed_in": "r²SCAN", "starting_structure": "a calculated one from the Alexandria database"}, "ground_state": {"method": "r²SCAN", "program": "our DFT code", "energy_above_hull_meV_per_atom": 28, "magnetic_order": "none"}, "notes_on_the_results": {"notes": ["Part of Zr 4d lies far down, among the s bands, which pull its lower mark down to −7.8 eV, and can pull its centre too, which comes out at −2.71 eV, so neither is given as a value.", "Within 1.5 eV of the Fermi level the density of states, per eV and atom and averaged over about 0.1 eV, is highest (0.56) at −0.65 eV. It stays above half of that from −1.53 to +0.08 eV, which reaches beyond those 1.5 eV. Within 1.5 eV of the Fermi level it is lowest (0.26) at +0.15 eV."]}, "run_times": {"this_property": ["Our DFT code, r²SCAN single point with density of states (14 atoms, 363 k-points, 2,400-point k-mesh for the density of states): 54 s on 16 vCPUs (AMD EPYC)."]}}